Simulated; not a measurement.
{"property": "core-level binding energies and their shifts (XPS)", "surface": "hydroxylated β-Ga₂O₃(010), with 5.8 terminal OH and 5.8 bridging OH per nm²", "species": "What this step leaves on the surface.", "step": "Surface group's replacement, on hydroxylated β-Ga₂O₃(010), with 5.8 terminal OH and 5.8 bridging OH per nm²: H₂S replaces a surface OH with SH, releasing H₂O", "equation": "OH* + H₂S → SH* + H₂O", "notation": "A star marks what is bound to the surface.", "molecules": ["H₂S, hydrogen sulfide", "H₂O, water"], "structure_from": "r²SCAN+rVV10 in our DFT code relaxed it, after a search with a learned potential. In that functional the step's energy is -0.15 eV, where a negative one is downhill. That doesn't show that the step occurs, and the product may have lower forms.", "series": ["Core levels after a step on several surfaces: H₂S replaces a surface OH with SH, releasing H₂O, changing the surface", "Core levels after a step on hydroxylated β-Ga₂O₃(010), with 5.8 terminal OH and 5.8 bridging OH per nm²: HY replaces a surface OH with Y, releasing H₂O, changing the molecule HY"], "slab": "The slab was cut from the bulk crystal, with 6 planes, of which the lowest 2 are held. Water was split on it, at places that were sought with the learned potential PET-MAD and ranked in r²SCAN+rVV10. Its back has the same ending, which is held too. Here its cell has 87 O, 48 Ga, 32 H and S in all, on 1.37 nm², which makes 0.73 of the added species per nm². The clean face is metastable, as a rearranged form of a slab of 168 atoms lies about 0.9 eV lower in r²SCAN+rVV10.", "definition": "A binding energy is the energy that takes one electron out of that atom's core shell, with the other electrons relaxed and the nuclei held, as in the main line of an X-ray photoelectron spectrum (XPS). It counts from the clean face's vacuum level, with the substrate's own lines held where they are on the clean face, as spectra are aligned in practice. A measured spectrum counts from the sample's Fermi level, and so lies several eV lower, so it's the distances between the lines here, the substrate's included, that compare with one. A shift is this line less the other, so that a positive one is a higher binding energy. Its initial-state part is the change in the depth of the shell's Kohn–Sham level without a hole, and its final-state part is the rest, which is negative where the hole is better screened. Satellites, multiplets and vibrations are left out.", "method": "Plane-wave PAW DFT in VASP 6.6.1, in r²SCAN, HSE06 and PBEsol, all on that one structure, with a cutoff of 450 eV, real-space projectors, Gaussian smearing of 0.05 eV, the Γ point, and the Coulomb kernel cut off across the vacuum. The PAW files are O, Ga_d, H and S_GW. Each energy is the difference of two self-consistent total energies, with and without the hole (ΔSCF). The hole is spherical and has no spin, and the rest of the core is frozen. The runs have no spin. The electron leaves the slab. Our own classical correction turns the thin slab, with a hole in every cell, into a thick solid with one hole. It treats the hole as a charge in a layered dielectric (after Komsa and Pasquarello, Phys. Rev. Lett. 110, 095505, 2013), whose permittivity is the slab's own answer to a field in r²SCAN. With a hole the bands' fillings are held, with few or no empty bands, so VASP's warnings of too few bands and of their order are expected. The energy is minimised until a step gains under 3 meV, or for at most 16 steps (twice, if those still gain over 30), in PBEsol from the ground state's orbitals, and then in each other functional from the last one's. That aims at the state which grows out of the ground state, though where the hole pulls an empty level down, electrons can drift into it. Charges are Bader's, from critic2, and count the hole's own. They're only a rough guide to a shift, since a hole makes its atom's basin swell, and the border between two atoms of one element moves easily. So a species' gain of Bader electrons overstates what the hole draws from the slab, most of all where its atom is bonded to the surface. A bond here is a distance within about 0.4 Å of the sum of two covalent radii.", "scale": "The calculation gives only differences, so each functional is made to match one measured line of each element, which no shift depends on: S 2p3/2 at 170.2 eV in H2S gas (as given by Jolly, 1980); Ga 2p3/2 at 1116.4 eV from the Fermi level in gallium (as given by the X-Ray Data Booklet), with HSE06 made to match r²SCAN on GaMe3 gas instead; O 1s at 539.9 eV in H2O gas (as given by Ozaki et al., 2016). ", "known_errors": "Our lab check was on OH, water and small molecules on oxides, half of them on TiO₂. r²SCAN missed 14 measured shifts between two lines of one element in one sample by 0.30 eV on average, or 11% of their mean size (HSE06 by 0.31 eV and PBEsol by 0.29 eV), and by 1.1 at most, and had the right sign in 14 of the 14 of 0.2 eV or more. It missed 4 distances between lines of unlike elements by 0.34 eV on average, or 0.16% (HSE06 by 0.26 eV and PBEsol by 0.53 eV), and by 0.5 at most. That met our own marks. It had no case like this one, with such a species on this sort of substrate, so these values' errors may be larger. The scale of Ga is set in a metallic crystal, and carries over to other materials less well. On such scales r²SCAN's binding energies of gases were off from measurements by -0.1 to +0.1 eV for Sn, -1.2 to -0.3 eV for Ti, -1.1 to -0.3 eV for Cr, +0.3 to +0.4 eV for Fe and +0.2 to +0.9 eV for Co (at most 0.3%), and no other element was tested. A distance between such a line and another element's has that error too, and shifts between like compounds should be surer. On the molecules by which we chose the PAW files, r²SCAN's shifts differed on average from those of all-electron PySCF, whose whole core relaxes, by 0.29 eV for S (6%; 6 molecules; 0.05 eV in the final-state part alone), 0.04 eV for Ga (2%; 4 molecules; 0.29 eV in the final-state part alone) and 0.03 eV for O (2%; 8 molecules; 0.05 eV in the final-state part alone). In tests on a few insulators and semiconductors, a line moved by 0.03 eV on average and 0.16 at most with the holes twice as far apart, at the same coverage (21 holes, in PBEsol); by 0.03 eV on average and 0.10 at most with a thicker slab (9 holes, in PBEsol); by 0.01 eV on average and 0.08 at most with a finer k-mesh (15 holes, in PBEsol); by 0.03 eV on average and 0.13 at most with a cutoff of 600 eV and exact projectors (9 holes, in r²SCAN). Between our thin slabs of one compound, the distance of the substrate's own lines from each other varies by up to about 0.4 eV (0.7 in SrTiO₃). No shift of a surface species from a free molecule was checked against measurements, and such a one also has the error of the face's vacuum level. The lines are for this coverage, and include the field of the species in the other cells. In three PBEsol tests outside metals, a quarter of the coverage moved a line by 0.14 to 0.37 eV, or 14 to 27% of the species' change to the vacuum level. A line also depends on its structure: bonds 0.02 Å shorter moved one molecule's Hf 4f by 0.22 eV.", "substrate": {"about": "Its own lines are of a hole on one atom near the clean slab's middle, which is only 6 Å under its outermost atoms, moved by their initial-state shifts to the mean of that element's atoms there.", "binding_energy_eV": {"Ga 2p3/2": {"r²SCAN": 1122.49, "HSE06": 1122.66, "PBEsol": 1122.23}, "O 1s": {"r²SCAN": 535.74, "HSE06": 535.76, "PBEsol": 535.77}}, "standard_deviation_of_those_atoms'_levels_in_r²SCAN_eV": {"Ga": 0.1, "O": 0.19}, "electronic_permittivity_in_the_slab's_middle_in_r²SCAN": 3.7, "change_of_the_vacuum_level_from_the_clean_face's_in_r²SCAN_eV": 0.14}, "lines": [{"line": "S 2p3/2", "atom": "S1", "which_is": "S in SH, bonded to H, and to Ga of the surface", "atoms_like_it_with_itself": 1, "bond_lengths_ang": {"H": [1.35], "surface Ga": [2.28]}, "hydrogen_bonds": ["accepted from O, 2.33 Å from the H"], "height_over_the_clean_face's_outermost_heavy_atom_ang": 0.2, "binding_energy_eV": {"r²SCAN": 167.26, "HSE06": 167.3, "PBEsol": 167.25}, "shifts": [{"from": "free H2S's S bonded to 2 H", "eV": {"r²SCAN": -2.94, "HSE06": -2.9, "PBEsol": -2.95}, "initial-state_part_in_r²SCAN_eV": -0.62, "final-state_part_in_r²SCAN_eV": -2.32}], "in_r²SCAN": {"bader_charge_without_and_with_the_hole_e": [-0.5, -0.29], "species'_gain_of_bader_electrons_with_the_hole": 0.36, "correction_for_the_hole's_images_already_included_eV": 2.49}}, {"line": "Ga 2p3/2", "atom": "Ga2", "which_is": "surface Ga bonded to 4 O, and to S of the species", "atoms_like_it_with_itself": 1, "bond_lengths_ang": {"O": [1.89, 1.89, 1.98, 2.04], "species S": [2.28]}, "height_over_the_clean_face's_outermost_heavy_atom_ang": -1.9, "binding_energy_eV": {"r²SCAN": 1122.57, "HSE06": 1122.71, "PBEsol": 1122.33}, "shifts": [{"from": "the substrate's own line", "eV": {"r²SCAN": 0.08, "HSE06": 0.05, "PBEsol": 0.1}, "initial-state_part_in_r²SCAN_eV": 0.21, "final-state_part_in_r²SCAN_eV": -0.13}], "in_r²SCAN": {"bader_charge_without_and_with_the_hole_e": [1.8, 2.13], "correction_for_the_hole's_images_already_included_eV": 2.34}}], "agreement_of_the_functionals": {"shifts_whose_sign_they_agree_on": 1, "shifts_whose_sign_they_disagree_on": 0, "other_shifts_within_0.1_eV_of_zero_in_one_or_more": 1, "their_mean_span": "0.05 eV, or 3% of the shifts' mean size"}, "clean_face's_top_atoms'_binding_energies_in_r²SCAN_eV": ["Ga bonded to 4 O, 1.6 Å deep: 1122.52", "Ga bonded to 5 O, 1.9 Å deep: 1122.60", "Ga bonded to 6 O, 3.2 Å deep: 1122.49", "Ga bonded to 4 O, 3.4 Å deep: 1122.70"], "structure": {"about": "In Å, with z along the outward normal. The atoms with lines are numbered, and the rest of the species and the slab's nearest atoms follow.", "cell_ang": [[11.595, 0.0, 0.0], [-2.913, 11.854, 0.0], [0.0, 0.0, 22.0]], "atoms": ["S1 0.00 0.00 0.00", "Ga2 0.83 0.26 -2.10", "H -0.39 1.27 0.20", "O -0.32 0.22 -3.60", "O 1.11 2.13 -2.15", "O 1.15 -1.69 -2.08", "O 2.32 0.33 -3.50", "H -1.48 -1.29 -1.25", "H 0.72 -2.21 -1.36", "O -0.20 3.90 -0.24", "Ga -0.35 3.19 -1.89", "O -1.99 2.26 -1.97", "H -2.52 2.63 -1.23", "Ga 0.93 0.21 -5.10", "Ga 2.51 2.37 -3.46", "H -1.04 4.29 0.05", "Ga -1.92 -0.64 -3.53", "O -1.90 -1.74 -2.01", "Ga 1.14 -2.73 -3.61", "Ga 3.87 -0.66 -3.54", "H 1.71 4.07 0.00", "O 1.15 2.19 -5.04", "H 3.27 2.70 -1.22"]}, "run_times": ["the ground state of a slab in VASP, in PBEsol and then r²SCAN and then HSE06, with its answer to a field (168 atoms): 4,217 s on 16 vCPUs (AMD EPYC).", "a core hole of a slab in VASP, in PBEsol and then r²SCAN and then HSE06, 2 runs (168 atoms): 2,752 to 3,296 s each on 16 vCPUs (AMD EPYC, Intel Xeon)."]}